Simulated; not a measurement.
{"material": "amorphous SiO₂", "defect": "interstitial Cl", "method": "These results are calculated by density functional theory, in the hybrid HSE06 unless a key names another functional. The film is modelled by 6 periodic cells, with no surface, which were chosen from 12 for a low energy, a wide gap and few dangling bonds. First the learned potential PET-MAD-S 1.6 quenched them from the melt at about 80 K/ps, with springs to keep hot anions from pairing. r²SCAN then aged each by keeping whichever of over 100 local disturbances lowered it, and r²SCAN+rVV10 relaxed it to zero stress. Plain r²SCAN then relaxed its atoms once more. Each site is a random hollow of a cell. The film only relaxes about the defect, and isn't melted or annealed with it, so an impurity that was there during growth may be bonded otherwise. The search can move the defect by a bond or more, and to another place at each charge. Our plane-wave PAW DFT code relaxed each charge at fixed volume and spin, first in r²SCAN (500 eV) from distorted starts and from the neighbouring charges' structures, and then in HSE06 (450 eV) from the best of those, at the k-point (¼, ¼, ¼), with Γ too for the band edges. Spin–orbit coupling and zero-point motion are left out. Charged cells have Kumagai and Oba's correction, and vertical levels that of Gake et al., both in our own code, with the film's dielectric constants from perturbation theory in r²SCAN, at Γ in one to three of its cells.", "known_error": "In our tests, mostly on vacancies, H and main-group guests in oxides and nitrides, a site's thermodynamic level in HSE06 moved by 0.05 eV in VASP at the same structures (root mean square), by 0.2 in a cell four times as large, and by 0.2 with 60% more starts, which moved a mean of six sites by 0.1. Most hardly moved, and a few by 1 eV or more. Those starts moved HSE06's vertical levels by 0.4 eV, and formation energies in both HSE06 and r²SCAN by 0.2, apart from two sites in Si₃N₄. Where we compared them, HSE06's gaps of such cells lay from about 1.5 eV under measured ones (SiO₂ and AlN) to about 1 over (Nb₂O₅), so whether a level near an edge is in a real film's gap isn't settled.", "check_against_measurements": "In HSE06, eleven vertical levels in amorphous oxides were 0.9 eV from measured absorption, photoemission and detrapping energies (root mean square), which misses our bar of 0.6, though an absorption also has the attraction that these leave out. The error in a change was 1.2 eV, against 2.1 for predicting none. HSE06's thermodynamic levels in two silicate glasses failed against redox potentials in melts: under 80% of pairs were in order, and changes were worse than predicting none. A melt compensates each charge and these cells don't, and the errors follow the defect's charge, by about 1 eV for each unit.", "warnings": ["Some of these results are doubtful; see the notes after them."], "definitions": "A level is the Fermi level at which two relaxed charges are equal in energy, whatever barrier lies between them. A vertical level keeps the atoms of its first charge, and has no attraction between electron and hole. Each method's edges are its own highest filled and lowest empty levels of the same cell with nothing added. They can be tail states, and they and the film's own traps can lie on the miscoordinated atoms that a fast quench leaves. U is the level at which a charge gains an electron less that at which it loses one. It is given only at sites where every carrier is on or beside the defect, so its mean needn't be the difference of the mean levels. A carrier counts as spread if under about half of it lies in a sphere of 15 atoms' volume. So small a cell can't hold a shallow, hydrogen-like state. A state with no unpaired electron is spin-restricted. Each method has its own state of each charge, which is the lowest that it found, except that one with a spread carrier has to be 0.7 eV lower to count, and one with a carrier trapped elsewhere 0.5 eV. Charges that weren't tried can be lower, as the film itself can trap further carriers. A bond is any contact within 0.45 Å of the covalent radii's sum that no third atom bridges at over 80°. Formation energies have the Fermi level at the method's own valence edge, and exchange atoms with Cl₂ molecules. They leave out what the glass itself gained, where undoing the defect shows a gain. An atom's spin or share is that in its Voronoi cell.", "charges_tried": ["+1", "0", "−1"], "site": "4 of 6", "place_angstrom": [6.55, 0.75, 9.23], "the_host_cells_atoms_by_number_of_bonds_in_r2scan": {"O": {"2": 72}, "Si": {"4": 36}}, "structure_before_relaxing_made_from_the_r2scan_host": {"lattice_angstrom": [[11.41, 0.223, 0.147], [0.223, 12.046, -0.093], [0.147, -0.094, 12.041]], "positions_angstrom": {"O1": [6.45, 6.72, 9.76], "O2": [2.23, 5.91, 9.3], "O3": [4.02, 2.93, 5.45], "O4": [10.4, 8.56, 7.47], "O5": [5.74, 7.65, 3.22], "O6": [7.11, 5.96, 4.76], "O7": [0.32, 7.21, 5.34], "O8": [8.82, 6.35, 10.98], "O9": [1.37, 2.46, 5.57], "O10": [2.19, 7.84, 0.59], "O11": [10.82, 7.59, 9.81], "O12": [8.54, 3.82, 3.38], "O13": [9.56, 9.75, 0.67], "O14": [0.62, 6.13, 2.06], "O15": [2.11, 3.49, 10.1], "O16": [2.99, 0.72, 0.73], "O17": [9.32, 1.79, 11.4], "O18": [7.53, 3.39, 10.34], "O19": [2.1, 5.39, -0.1], "O20": [8.38, 8.29, 9.2], "O21": [4.98, 0.57, 4.84], "O22": [0.73, 9.84, 1.33], "O23": [10.17, 10.09, 9.67], "O24": [11.16, 5.97, 7.54], "O25": [3.62, 11.52, 2.97], "O26": [10.0, 3.88, 6.52], "O27": [7.49, 8.54, 4.92], "O28": [10.43, 8.42, 2.69], "O29": [8.2, 3.86, 0.78], "O30": [3.13, 5.92, 2.19], "O31": [2.86, -0.24, 10.22], "O32": [2.95, 11.1, 7.57], "O33": [11.42, 5.29, 10.76], "O34": [10.65, 7.32, 0.34], "O35": [8.27, 2.16, 5.46], "O36": [7.47, 8.48, 11.68], "O37": [3.11, 10.21, 0.08], "O38": [9.35, 5.94, 2.15], "O39": [6.85, 1.59, 12.06], "O40": [8.44, 2.44, 8.03], "O41": [0.8, 11.22, 8.96], "O42": [5.89, 10.27, 3.75], "O43": [2.76, 7.3, 4.4], "O44": [5.35, 11.64, 11.32], "O45": [9.19, 6.81, 5.99], "O46": [11.1, 11.71, 11.49], "O47": [2.26, 4.69, 4.49], "O48": [6.73, 4.58, 8.16], "O49": [2.59, 4.38, 7.09], "O50": [1.54, 11.88, 5.49], "O51": [7.61, 9.15, 2.22], "O52": [5.39, 0.44, 1.81], "O53": [3.8, 2.08, 2.99], "O54": [6.28, 2.6, 3.87], "O55": [11.81, 1.99, 10.95], "O56": [10.29, 11.2, 2.79], "O57": [11.46, 3.49, 8.66], "O58": [3.84, 10.42, 5.31], "O59": [6.74, 5.4, 2.25], "O60": [1.11, 9.35, 10.81], "O61": [11.14, 1.33, 4.03], "O62": [2.44, 7.03, 6.97], "O63": [10.72, 1.42, 1.46], "O64": [1.68, 9.3, 5.96], "O65": [4.7, 5.42, 4.09], "O66": [1.8, 1.4, 8.53], "O67": [9.22, 4.8, 8.84], "O68": [4.54, 5.96, 8.07], "O69": [8.6, 1.27, 3.06], "O70": [7.46, 11.13, 0.4], "O71": [6.77, 7.05, 7.12], "O72": [10.57, 1.37, 6.57], "Si73": [7.89, 2.45, 3.93], "Si74": [8.23, 4.77, 2.11], "Si75": [3.82, 0.72, 2.11], "Si76": [6.12, 0.23, 0.39], "Si77": [1.97, 6.35, 1.17], "Si78": [8.0, 2.65, 11.69], "Si79": [2.95, 5.78, 7.85], "Si80": [3.76, 11.54, 11.54], "Si81": [0.41, 1.15, 5.37], "Si82": [2.25, 11.88, 8.77], "Si83": [7.95, 3.77, 8.85], "Si84": [1.83, 7.72, 5.65], "Si85": [2.46, 10.69, 6.08], "Si86": [10.61, 7.2, 6.61], "Si87": [1.05, 2.46, 9.49], "Si88": [10.56, 6.99, 1.92], "Si89": [4.66, 11.19, 4.19], "Si90": [10.52, 4.55, 7.9], "Si91": [2.54, 3.59, 5.66], "Si92": [7.95, 9.63, 0.71], "Si93": [9.93, 8.66, 9.0], "Si94": [10.43, 6.55, 10.97], "Si95": [10.15, 0.79, 2.86], "Si96": [11.5, 10.68, 10.33], "Si97": [10.6, 9.87, 1.92], "Si98": [6.05, 6.09, 3.54], "Si99": [10.74, 1.23, 11.89], "Si100": [1.75, 9.32, 0.18], "Si101": [3.17, 5.84, 3.8], "Si102": [6.7, 8.92, 3.54], "Si103": [7.73, 7.46, 10.43], "Si104": [1.66, 4.98, 10.49], "Si105": [4.8, 2.09, 4.31], "Si106": [9.32, 2.41, 6.65], "Si107": [7.63, 7.13, 5.74], "Si108": [6.13, 6.09, 8.27], "Cl109": [6.55, 0.75, 9.23]}}, "gap_in_hse06_ev": 7.47, "gap_in_r2scan_ev": 6.37, "levels": [{"charges": "+1/0", "above_valence_edge_in_hse06_ev": 2.2, "below_conduction_edge_in_hse06_ev": 5.28, "above_valence_edge_in_r2scan_ev": 1.14}, {"charges": "0/−1", "above_valence_edge_in_hse06_ev": 3.28, "below_conduction_edge_in_hse06_ev": 4.19, "above_valence_edge_in_r2scan_ev": 2.39}], "vertical_levels": [{"from_charge": "+1", "to_charge": "0", "above_valence_edge_in_hse06_ev": 7.2, "below_conduction_edge_in_hse06_ev": 0.27}, {"from_charge": "0", "to_charge": "−1", "above_valence_edge_in_hse06_ev": 4.93, "below_conduction_edge_in_hse06_ev": 2.55}, {"from_charge": "−1", "to_charge": "0", "above_valence_edge_in_hse06_ev": 1.61, "below_conduction_edge_in_hse06_ev": 5.86}], "u_by_charge_in_hse06_ev": {"0": 1.08}, "states_in_hse06": [{"charge": "+1", "unpaired_electrons": 0, "carriers": "on or beside the defect", "lowest_of_the_charges_tried_at_fermi_levels": "below 2.20 eV", "formation_energy_in_hse06_ev": -0.97, "formation_energy_in_r2scan_ev": -0.09, "correction_included_in_hse06_ev": 0.42, "bonds_of_the_added_Cl": "O at 1.67 Å", "new_bonds_between_anions": ["O40–Cl109 at 1.67 Å"], "unpaired_electrons_tried_in_either_method": [0, 2], "starts": {"HSE06": 1, "r²SCAN": 30}, "largest_force_ev_per_angstrom": 0.036, "relaxed_positions_of_atoms_that_moved_over_0.15_angstrom": {"O1": [6.1, 7.38, 9.81], "O2": [1.95, 5.97, 9.11], "O4": [10.53, 8.25, 7.66], "O6": [6.87, 6.05, 4.98], "O7": [0.17, 7.01, 5.41], "O8": [8.46, 6.3, 10.56], "O11": [10.58, 7.76, 10.2], "O12": [8.48, 3.71, 3.88], "O13": [9.72, 9.73, 0.69], "O14": [0.51, 6.12, 1.71], "O15": [2.03, 3.59, 10.02], "O16": [3.14, 0.69, 0.6], "O17": [9.45, 2.18, 11.4], "O18": [7.43, 3.87, 10.99], "O19": [2.11, 5.51, -0.32], "O20": [8.34, 8.53, 9.16], "O21": [4.78, 0.46, 4.9], "O23": [10.31, 10.19, 9.44], "O24": [10.87, 5.59, 7.51], "O25": [3.65, 11.44, 2.84], "O26": [9.56, 3.39, 6.82], "O29": [8.43, 3.79, 1.26], "O30": [3.02, 5.91, 2.08], "O31": [3.2, -0.38, 10.04], "O32": [2.9, 11.02, 7.42], "O33": [11.29, 5.37, 10.8], "O34": [9.78, 6.93, 0.54], "O35": [8.23, 1.61, 5.55], "O36": [7.6, 8.58, 11.74], "O38": [9.45, 5.85, 2.8], "O39": [7.05, 1.62, 12.2], "O40": [8.81, 1.08, 8.09], "O41": [0.95, 11.39, 9.02], "O43": [2.48, 7.27, 4.24], "O44": [5.58, 11.63, 11.32], "O45": [8.98, 6.81, 6.2], "O46": [10.85, 11.81, 11.33], "O48": [6.79, 5.19, 8.75], "O50": [1.72, 11.85, 5.23], "O51": [7.75, 9.18, 2.28], "O54": [6.27, 2.37, 3.97], "O55": [11.97, 1.91, 10.96], "O57": [11.46, 3.21, 8.62], "O58": [3.79, 10.19, 5.15], "O59": [6.84, 5.34, 2.51], "O60": [1.1, 9.52, 10.83], "O61": [11.23, 1.37, 3.91], "O64": [1.5, 9.27, 5.81], "O65": [4.58, 5.53, 4.02], "O66": [2.09, 1.41, 8.57], "O67": [9.26, 4.36, 9.18], "O68": [4.39, 6.06, 8.16], "O70": [7.64, 11.2, 0.51], "O71": [6.55, 7.34, 7.2], "O72": [10.76, 1.11, 6.44], "Si73": [7.88, 2.22, 4.1], "Si74": [8.32, 4.69, 2.61], "Si76": [6.28, 0.26, 0.46], "Si77": [1.94, 6.39, 1.0], "Si78": [8.12, 2.81, 12.03], "Si79": [2.83, 5.83, 7.76], "Si80": [3.96, 11.51, 11.44], "Si81": [0.54, 1.09, 5.21], "Si82": [2.44, 11.86, 8.7], "Si83": [7.9, 4.82, 9.82], "Si84": [1.65, 7.68, 5.56], "Si85": [2.43, 10.59, 5.93], "Si86": [10.49, 6.95, 6.7], "Si88": [10.42, 6.9, 2.05], "Si90": [10.33, 4.16, 8.0], "Si92": [8.11, 9.7, 0.81], "Si94": [10.18, 6.5, 11.06], "Si96": [11.52, 10.82, 10.27], "Si101": [3.03, 5.84, 3.68], "Si103": [7.54, 7.82, 10.36], "Si104": [1.52, 5.06, 10.37], "Si106": [9.33, 1.79, 6.69], "Si107": [7.48, 7.24, 5.86], "Si108": [5.89, 6.51, 8.41], "Cl109": [7.23, 1.4, 8.52]}}, {"charge": "0", "unpaired_electrons": 1, "carriers": "on or beside the defect", "lowest_of_the_charges_tried_at_fermi_levels": "above 2.20 eV and below 3.28 eV", "formation_energy_in_hse06_ev": 1.22, "formation_energy_in_r2scan_ev": 1.06, "bonds_of_the_added_Cl": "none", "atoms_with_most_spin": [{"atom": "Cl109", "spin": 0.92}], "unpaired_electrons_tried_in_either_method": [1], "starts": {"HSE06": 1, "r²SCAN": 37}, "largest_force_ev_per_angstrom": 0.007, "relaxed_positions_of_atoms_that_moved_over_0.15_angstrom": {"Cl109": [6.93, 0.22, 8.41]}}, {"charge": "−1", "unpaired_electrons": 0, "lowest_of_the_charges_tried_at_fermi_levels": "above 3.28 eV", "formation_energy_in_hse06_ev": 4.5, "formation_energy_in_r2scan_ev": 3.44, "correction_included_in_hse06_ev": 0.31, "bonds_of_the_added_Cl": "Si at 2.21 Å", "unpaired_electrons_tried_in_either_method": [0], "starts": {"HSE06": 1, "r²SCAN": 21}, "largest_force_ev_per_angstrom": 0.012, "relaxed_positions_of_atoms_that_moved_over_0.15_angstrom": {"O4": [10.41, 8.39, 7.47], "O17": [9.38, 1.94, 11.39], "O18": [7.47, 3.51, 10.44], "O24": [11.09, 5.75, 7.4], "O26": [9.85, 3.52, 6.65], "O40": [8.26, 2.41, 8.18], "Si86": [10.59, 7.05, 6.58], "Si90": [10.43, 4.34, 7.87], "Si106": [9.12, 1.92, 6.82], "Cl109": [8.39, -0.13, 7.18]}}], "notes_on_the_results": {"warnings": ["HSE06 often shares a hole between two O in silica, as at five of our six sites of Al there, where spin resonance finds it on one."]}}